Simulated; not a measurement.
{"formula": "Na3ErSc2Se6", "space_group": "C2/m", "property": "relaxed structure and formation energy", "method": {"name": "r²SCAN", "program": "our DFT code", "known_error": "On compounds of trivalent lanthanides with 4f in the core in our tests, it missed measured volumes by 1.5% and five formation enthalpies by 0.1 eV per atom on average. Its competing phases and elements may have used any of our builds. Put on one zero, their energies agreed within 0.13 meV per atom in nine of ten, but about one magnetic run in fifty ended in another state."}, "notes": ["A learned potential took the relaxation's first steps, and DFT finished it. No distortion of lower symmetry was looked for, except any that an order of spins or orbitals brings, so the crystal may be unstable against one.", "The hull is built from a list of measured and predicted phases of these elements, in the same method. Most of those were relaxed by a learned potential and then loosely by DFT, which in a few left the potential's cell as it was.", "A label such as Na1 counts that element's sites, in the structure's order.", "The formation energy is relative to bcc Na, hcp Er (taken without spin, though weak 5d moments would lower that metal by about 20 meV per atom in r²SCAN with 4f frozen), hcp Sc (ferromagnetic in r²SCAN, unlike the real metal; the moments lower that metal by about 40 meV per Sc atom) and trigonal Se.", "Our list of phases has no other structure of this formula, so none was compared.", "Er is calculated as trivalent, with its 4f electrons held in the core, so their moment and levels are left out. Its PAW file is pslibrary's, regenerated with an added f projector that was set by agreement with VASP.", "Holding 4f in the core leaves false steps in formation energy from one lanthanide to the next. The energy above the hull mostly cancels these steps. A frozen 4f shell overstates the lanthanides' contraction. In our r²SCAN tests against measured cells, insulators' volumes were typically 2% too large with Pr or Nd and 1 to 2% too small with Dy to Tm, against 0.5% too large with Y, La or Lu.", "The gap in r²SCAN is typically 20 to 30% too narrow, by our tests."], "values": {"formation_energy_eV_per_atom": -1.888, "energy_above_hull_meV_per_atom": 4, "band_gap_eV": 1.82, "gap_is_direct": false, "least_direct_gap_eV": 2.39, "density_g_per_cm3": 4.68, "volume_Å3_per_atom": 23.66, "magnetic_order_without_4f_moments": "none", "dimensions_of_bonding": 3, "is_polar": false, "nearest_neighbours_Å": {"Sc–Se": 2.73, "Er–Se": 2.82, "Na–Se": 2.94}, "neighbours": {"Na1": "6 Se (2 at 2.94 and 4 at 3.02 Å) [NaSe₆ octahedron, angles 82 to 98°]", "Na2": "6 Se (2 at 2.95, 2 at 3.00 and 2 at 3.02 Å) [NaSe₆ octahedron, angles 82 to 98°]", "Er": "6 Se at 2.82 Å [ErSe₆ octahedron, angles 87 to 93°]", "Sc": "6 Se (2 at 2.73 and 4 at 2.74 Å) [ScSe₆ octahedron]", "Se1": "2 Sc at 2.74 Å, 1 Er at 2.82 Å and 3 Na (1 at 2.94 and 2 at 3.00 Å)", "Se2": "2 Sc at 2.73 and 2.74 Å, 1 Er at 2.82 Å and 3 Na (1 at 2.95 and 2 at 3.02 Å)"}, "shortest_distances_of_other_pairs_Å": {"Na–Na": 3.94, "Sc–Sc": 3.98, "Er–Sc": 3.98}, "lowest_mixture_of_other_formulas": [{"formula": "NaScSe2", "space_group": "R-3m", "share_of_atoms": 0.667, "formation_energy_eV_per_atom": -1.843, "structure_is_by_analogy": true}, {"formula": "NaErSe2", "space_group": "R-3m", "share_of_atoms": 0.333, "formation_energy_eV_per_atom": -1.991, "structure_is_from": "the Materials Project"}], "energy_above_that_mixture_meV_per_atom": 4}, "structure": {"cell": {"a": 6.897, "b": 11.948, "c": 7.266, "beta": 108.47}, "sites": [["Na", "2a", 0, 0, 0], ["Na", "4g", 0, 0.3351, 0], ["Er", "2d", 0, 0.5, 0.5], ["Sc", "4h", 0, 0.167, 0.5], ["Se", "4i", 0.2314, 0, 0.7227], ["Se", "8j", 0.2457, 0.3286, 0.7225]], "relaxed_in": "r²SCAN", "before_relaxation": {"source": "a calculated one from the Alexandria database", "space_group": "C2/m", "cell": {"a": 6.928, "b": 12.002, "c": 7.346, "beta": 108.36}, "sites": [["Na", "2a", 0, 0, 0], ["Na", "4g", 0, 0.3352, 0], ["Er", "2d", 0, 0.5, 0.5], ["Sc", "4h", 0, 0.167, 0.5], ["Se", "4i", 0.2305, 0, 0.7216], ["Se", "8j", 0.2457, 0.3283, 0.7214]]}}, "notes_on_the_results": {"notes": ["Through its 6 Se, each Na shares edges with 6 Na, 2 Er and 4 Sc, and corners with 2 Er and 4 Sc. Through its 6 Se, Er shares edges with 6 Na and 6 Sc, and corners with 6 Na. Through its 6 Se, Sc shares edges with 6 Na, 3 Er and 3 Sc, and corners with 6 Na.", "No moments survive from a start with parallel spins.", "The band gap is indirect, from Γ to the zone-boundary point k = (0, 1, 0). The least direct gap lies at a point near k = (0.01, 0.76, 0). Here k is in the reciprocal axes of the conventional cell."]}, "run_times": {"relaxation_and_ground_state": ["The learned potential PET-OMat, first guess at the structure, which DFT may not use (12 atoms): 11 s on 4 vCPUs (AMD EPYC).", "Our DFT code, r²SCAN single point (12 atoms, 36 k-points, spin-polarised): 9 s on 4 vCPUs (AMD EPYC).", "Our DFT code, r²SCAN single point (12 atoms, 180 k-points): 5 s on 16 vCPUs (AMD EPYC).", "Our DFT code, r²SCAN relaxation (12 atoms, 36 k-points, 5 steps): 9 s on 4 vCPUs (AMD EPYC).", "Our DFT code, r²SCAN single point with band energies (12 atoms, 36 k-points, bands at 64 k-points): 5 s on 16 vCPUs (AMD EPYC).", "Our DFT code, r²SCAN single point with band energies, 2 runs (12 atoms, 36 k-points): 7 s (bands at 32 k-points) and 7 s (bands at 15 k-points) on 4 vCPUs (AMD EPYC).", "Together these used 5.5 vCPU-minutes."]}}